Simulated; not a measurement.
{"fragment": "Si2Cl6", "formula": "Si2Cl6", "covered_by": "F*, 18 in the cell, or 13.2 a nm²", "face": "C54-TiSi₂(111)", "about": "Part of a network of reactions for the thermal atomic layer deposition of TiSi2 on itself. The slab was cut from the crystal at rev-vdW-DF2's lattice (a = 4.805, b = 8.267, c = 8.541 Å), and is 6.9 Å thick, with its lowest 42% of atoms held and Si outermost. In rev-vdW-DF2 it had the lowest surface energy of 26 endings of 9 low-index faces that aren't polar, each in its smallest cell, at chemical potentials midway between those of the film's equilibria with its two neighbouring solids. In rev-vdW-DF2's tests of this slab with Cl, CO and an adatom, a finer k-mesh than the energies' moved an energy of adsorption by up to 0.01 eV (1.1%), a wider cell (where the site was the same) by 0.006 eV (0.5%), and more held layers by 0.04 eV (3.5%), where the percentages are of those energies' mean size. The film is taken to be this form of the crystal, though it may grow in another, or be amorphous.", "method": "Plane-wave PAW DFT in our DFT code. rev-vdW-DF2 made the structures and vibrations, from starts that learned potentials proposed, and r²SCAN+rVV10, optB88-vdW and RPBE are single points on those structures. optB88-vdW is close kin to rev-vdW-DF2, so their agreement shows little. RPBE has no dispersion, so it binds large fragments too weakly, to the slab and to each other. A star marks what is adsorbed. Energies are electronic, with no zero-point energy unless they say so. PET-MAD ran with D3 dispersion. The slab is Ti24Si48, with its lowest 30 atoms held, in a cell of 1.36 nm² by 27.5 Å, with a dipole correction. Its k-mesh is 2×2 shifted for structures and 3×3 for energies, which are extrapolated from a Gaussian smearing of 0.2 eV. Each energy had a search for lower electronic states. rev-vdW-DF2's also tested for a magnet, and the other methods have spin only where it found one. In a bond or a structure the slab's atoms are marked (s) and the layer's (l), and z is from the slab's highest atom under the layer alone. Atoms count as bonded within 1.22 times the sum of their covalent radii plus 0.1 Å, and hollows of different stacking aren't told apart. Wavenumbers are with the slab held still, so by the reduced mass the stretch of a bond to one of its atoms is too low, by up to about half where that atom is much the lighter. The layer is held still too, so the stretch of a heavy atom's bond to one of its light atoms can be several times too low. The layer's copies are spectators, and whatever the equation names is added to them. Every structure has that same count, which stay whole on the slab but are arranged anew, and its energy is taken against the layer alone, as its own search arranged it, which needn't be the lowest way. What is added can squeeze the spectators into the rest of a small cell, which can cost more than on a wide face at this coverage. Only a metal atom that is added, bare or in a complex, may bond to spectators, and not if one of its ligands is their like. Any other bond to one counts as another species, and so as another step. Whether such a layer would form, or last at a process's temperature, isn't tested here.", "the_layer_alone_in_rev-vdW-DF2": {"copies_by_their_bonds": {"F to 1 Si and 1 Ti": 10, "F to 1 Si": 8}, "it_rebuilds_the_face": "It moves atoms of the slab by up to about 1.6 Å."}, "known_errors": ["Against 9 binding energies of H, O and small molecules on Ru, Rh and Ir, derived from measurements, the mean absolute error was 0.33 eV (29% of the mean size) in rev-vdW-DF2, 0.49 (43%) in r²SCAN+rVV10, 0.33 (29%) in optB88-vdW and 0.29 (25%) in RPBE. In rev-vdW-DF2, all of them were too strong. RPBE's error is mostly that of NH₃ and two alkanes, which it binds too weakly or not at all. In rev-vdW-DF2, 7 differences between them of over 0.2 eV (0.61 on average) were 25% off, and 100% had the right sign. So rev-vdW-DF2 missed our pass mark (0.2 eV and 25%, with differences under 50% off and 85% right in sign). Trends between faces are barely tested. No measured case had a halogen, a precursor or a large ligand, or was on Mo or a compound.", "That check is of clean faces. Among spectators only two values were checked, water's binding among O on Ru and CO's barrier to burning among O on Rh (with 0.44 of a layer, against the measured 0.5), and the mean absolute error was 0.18 eV (20% of the mean size) in rev-vdW-DF2, 0.33 (37%) in r²SCAN+rVV10, 0.18 (21%) in optB88-vdW and 0.27 (30%) in RPBE. These are too few for a pass.", "A lower arrangement may exist. A fragment that is no step's reactant has seldom had such a start.", "Of 161 random states and tops on covered faces, a search twice as long from another seed found one lower by over 0.1 eV for 29 (18%), by 1.12 eV at most, and only a higher one for 25. It found one for 1 of the 2 that had none.", "In 14 random cases with no spin in the narrower cells, VASP's r²SCAN+rVV10 gave the saddles' heights over their two ends within 0.008 eV of this program's on average (1.0% of their mean size), and 0.04 eV at worst."], "search": "The learned potential PET-MAD relaxed 112 starts, and then 128 changes to the lowest. The starts brought the free molecule down onto the layer or into a hole in it, or took its poses from the clean face, so a lower form may lie behind a barrier. Some were set aside, as one of the slab's atoms left its site (26 starts). Another learned potential relaxed the lowest again. DFT relaxed 4 of the proposed structures.", "reaction": "Si2Cl6(g) → Si2Cl6*", "its_energy_eV": {"covered": {"rev-vdW-DF2": -0.42, "r²SCAN+rVV10": -0.47, "optB88-vdW": -0.65, "RPBE": 0.31, "range": "0.96 eV, 208% of their mean size (0.23 eV without RPBE)", "signs": "differ, but only by RPBE's"}, "clean": {"rev-vdW-DF2": -0.49, "r²SCAN+rVV10": -0.5, "optB88-vdW": -0.65, "RPBE": 0.38}}, "rise_from_the_clean_face_eV": {"rev-vdW-DF2": 0.07, "r²SCAN+rVV10": 0.03, "optB88-vdW": -0.01, "RPBE": -0.07, "range": "0.14 eV, of values near zero (0.08 eV without RPBE)", "signs": "differ, but only by RPBE's"}, "in_rev-vdW-DF2": {"bonded": "it lies clear of the slab", "bonded_on_the_clean_face": "no bond to the slab", "bonds_to_the_slab_Å": "none, and the nearest contact is 4.18 Å", "own_bonds_Å": {"Cl1–Si2": 2.05, "Si2–Cl3": 2.05, "Si2–Cl4": 2.05, "Si2–Si5": 2.37, "Si5–Cl6": 2.05, "Si5–Cl7": 2.05, "Si5–Cl8": 2.05}, "bader_charge_e": 0.04, "bader_charges_e": {"Cl1": -0.71, "Si2": 2.15, "Cl3": -0.7, "Cl4": -0.72, "Si5": 2.15, "Cl6": -0.72, "Cl7": -0.71, "Cl8": -0.71}, "work_function_eV": {"the_layer_alone": 6.29, "with_it": 6.34}, "wavenumbers_cm-1": "9 12 18 32 35 38 41 81 83 115 119 130 167 169 198 200 228 326 433 561 564 571 579 585", "to_the_nearest_spectators_Å": ["Cl3–F(l) 3.28", "Cl8–F(l) 3.30", "Si2–F(l) 3.32"], "structure_Å": "Cl1 0.00 0.00 2.74; Si2 1.32 -1.35 3.55; Cl3 3.04 -1.39 2.44; Cl4 1.79 -0.73 5.45; Si5 0.35 -3.51 3.66; Cl6 0.06 -4.01 5.63; Cl7 -1.47 -3.55 2.72; Cl8 1.61 -4.88 2.80; F(l) 3.81 -1.95 -0.70; F(l) 0.46 -4.99 -0.29; F(l) 0.59 -2.44 0.51"}, "doubts": ["Some of these results are doubtful; see the notes after them."], "notes_on_the_results": {"doubts": ["Si2Cl6*, with the layer, moves an atom of the slab by about 2.02 Å, so it doesn't simply lie on the face as that was cut.", "The layer itself may not last. In rev-vdW-DF2 a structure of it in which one of the slab's atoms left its site lay 0.96 eV lower, and was set aside."]}, "run_times": ["a search for a fragment's layers with the learned potential PET-MAD (102 atoms): 4,499 s on 16 vCPUs (AMD EPYC).", "anneals by molecular dynamics, and relaxations with a learned potential, and not DFT (90 atoms): 86 s on one shared H100.", "relaxations with a learned potential, and not DFT, 2 runs (90 to 98 atoms): 2 s each on one shared H100.", "rev-vdW-DF2 relaxation of a slab in our DFT code, 9 runs (90 to 98 atoms): 73 to 353 s each on 16 vCPUs (AMD EPYC, Intel Xeon).", "rev-vdW-DF2 single point on a slab in our DFT code, with a search for lower electronic states, 6 runs (90 to 98 atoms): 58 to 553 s each on 16 vCPUs (AMD EPYC, Intel Xeon).", "a search for a fragment's poses with the learned potential PET-MAD (80 atoms): 564 s on 16 vCPUs (AMD EPYC).", "a search for a fragment's poses among spectators with the learned potential PET-MAD (98 atoms): 932 s on 16 vCPUs (AMD EPYC).", "r²SCAN+rVV10 single point on a slab in our DFT code, with a search for lower electronic states, 3 runs (90 to 98 atoms): 124 to 167 s each on 16 vCPUs (AMD EPYC).", "optB88-vdW single point on a slab in our DFT code, with a search for lower electronic states, 3 runs (90 to 98 atoms): 50 to 142 s each on 16 vCPUs (AMD EPYC).", "RPBE single point on a slab in our DFT code, with a search for lower electronic states, 3 runs (90 to 98 atoms): 32 to 54 s each on 16 vCPUs (AMD EPYC).", "rev-vdW-DF2 force constants of an adsorbate by finite differences in our DFT code, 2 runs (98 atoms): 665 to 898 s each on 16 vCPUs (Intel Xeon)."]}